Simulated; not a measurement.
{"formula": "CaAl12O19", "space_group": "P6_3/mmc", "property": "surface energy and band edges", "of": {"face": "(1 0 -1 3)", "terminations": ["Al (out of 3 Al), with half a plane of O at 0.78 Å and Al3O4 at 1.00 Å beneath it as cut", "half a plane of O, with CaAl at 0.12 Å, O at 0.24 Å, Al at 0.45 Å, 2 O at 0.54 Å, 2 Al (out of 3 Al) at 0.77 Å and Al2O2 at 1.15 Å beneath it as cut"]}, "method": {"name": "r²SCAN on a slab", "program": "dft"}, "notes": ["The cut isn't flat, but goes round some atoms.", "The cut breaks 17.2 Al–O (1.75 to 2.18 Å) and 5.5 Ca–O (2.70 to 2.78 Å) bonds per nm², for the two new faces together.", "The slab's two sides differ, so its energy and stress are their means, and any pair of numbers is in the order of the terminations.", "The slab is bare and stoichiometric. A learned potential (PET-OMat) chose its cut and starting positions, from which r²SCAN relaxed it, with its middle held.", "The remaining notes are on the crystal's structure and ground state.", "The gap in r²SCAN is typically 20 to 30% too narrow, by our tests."], "caution": "Some of these results are doubtful; see the notes after them.", "values": {"mean_surface_energy_J_per_m2": null, "ionisation_energy_eV": null, "electron_affinity_eV": null}, "structure": {"cell": {"a": 5.562, "c": 21.819}, "sites": [["Ca", "2c", "1/3", "2/3", 0.25], ["Al", "2a", 0, 0, 0], ["Al", "2b", 0, 0, 0.25], ["Al", "4f", "1/3", "2/3", 0.5283], ["Al", "4f", "1/3", "2/3", 0.6912], ["Al", "12k", 0.1683, 0.3366, 0.1095], ["O", "4e", 0, 0, 0.1501], ["O", "4f", "1/3", "2/3", 0.0546], ["O", "6h", 0.8184, 0.6368, 0.25], ["O", "12k", 0.155, 0.31, 0.5523], ["O", "12k", 0.4966, 0.9932, 0.1494]], "relaxed_in": "r²SCAN", "starting_structure": "a calculated one from the Materials Project", "slab": {"atoms": 320, "thickness_A": 20.1, "surface_cell": {"a": 5.56, "b": 26.32, "gamma": 83.9}}}, "ground_state": {"method": "r²SCAN", "program": "dft", "energy_above_hull_meV_per_atom": 3, "magnetic_order": "none"}, "notes_on_the_results": {"notes": ["More than 3.5 Å below the face, neighbouring atoms move 0.5 Å against each other as the slab relaxes, so it may no longer be a piece of this crystal. So its figures are unreliable, and none is given as a value."], "on_the_method": {"known_error": "None applies, since it gives no value."}}, "run_times": {"this_property": ["The learned potential PET-OMat, first guess at the structure, which DFT may not use (64 atoms): 12 s on 4 vCPUs (AMD EPYC).", "The learned potential PET-OMat, screening and relaxations of candidate slabs, 10 runs: from 10 s (at most 128 atoms) to 12 min (at most 200 atoms, 4 faces) on 16 vCPUs (AMD EPYC), summing to 56 min.", "r²SCAN single point, 18 runs: from 27 s (192 atoms, 3 k-points, cell with vacuum) to 25 min (320 atoms, 30 k-points, cell with vacuum) on 16 vCPUs, summing to 1.7 h.", "r²SCAN single point, 4 runs (64 atoms): from 26 s (20 k-points) to 32 s (24 k-points) on 4 vCPUs (AMD EPYC), summing to 2.0 min.", "r²SCAN single point, 2 runs (320 atoms, 30 k-points, cell with vacuum): 19 to 20 min each on 32 vCPUs (AMD EPYC).", "r²SCAN relaxation in a fixed cell, 9 runs (cell with vacuum): from 68 s (192 atoms, 3 k-points, 7 steps) to 28 min (320 atoms, 14 k-points, 8 steps) on 16 vCPUs (AMD EPYC), summing to 60 min.", "r²SCAN single point with band energies, 2 runs (320 atoms, bands at 13 k-points, cell with vacuum): 7.3 min (4 k-points) and 11 min (30 k-points) on 16 vCPUs (AMD EPYC).", "r²SCAN single point with band energies (64 atoms, 16 k-points, bands at 1 k-point): 16 s on 4 vCPUs (AMD EPYC).", "r²SCAN single point with band energies (320 atoms, 30 k-points, bands at 12 k-points, cell with vacuum): 24 min on 32 vCPUs (AMD EPYC).", "HSE06 single point (64 atoms, 16 k-points): 20 s on 16 vCPUs (AMD EPYC).", "HSE06 single point, 2 runs (192 atoms, cell with vacuum): 2.0 h (3 k-points) and 2.8 h (4 k-points) on 32 vCPUs (Intel Xeon).", "Together these used 250 vCPU-hours.", "These runs were for 6 cuts of its faces together."]}}